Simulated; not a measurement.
{"formula": "Sr2Au4Zn3Bi", "space_group": "P-4m2", "property": "orbital make-up of the electronic states", "method": {"name": "r²SCAN, with Löwdin's projections of the states", "program": "our DFT code", "known_error": "In our tests on 61 crystals, our DFT code and VASP agreed within 0.05 eV on a centre and 1 point on a share nine times in ten, but another choice of orbitals often changes a share by 10 to 60% of itself, and typically moves a centre by 0.1 eV, or by 0.3 for an early metal's d and 0.7 for a metal's p."}, "notes": ["Our DFT code projects the states on free atoms' orbitals, made orthogonal by Löwdin's method, and our own script averages over energy, so counts and shares are approximate.", "A shell's centre is the mean energy of the middle 80% of its filled states, over all its element's atoms, and its marks are the means around their 10% and 90% points. Its count includes its share of the bonds, so a formally empty shell has one too.", "In our tests against measurement (in arXiv:1505.05245 and arXiv:2007.11150), r²SCAN put the d states of Zn and Cd 1.6 to 3.2 eV too high.", "Energies are from the Fermi level, and states are counted down to −12 eV, or −17 for Zn 3d, Bi 6s and Bi 6p. A shell may have gaps between its marks, so its centre is a mean and needn't be a level. Weight in a distant band can pull a mark far out, and the centre too.", "Densities of states are of both spins, and are converged to about 5%, except beside narrow peaks and in dips. Those at the Fermi level are averaged over about 0.1 eV, so beside a steep edge they take in its tail.", "The empty d shell of Sr is projected on for the shares, and not for the counts.", "The d shell of Sr is wide enough to take in part of the neighbours' states, so its weight at the Fermi level can be too high.", "These states are calculated without spin–orbit coupling, which would split Au 5d and Bi 6p."], "caution": "Some of these results are doubtful; see the notes after them.", "structure": {"cell": {"a": 4.579, "c": 10.877}, "sites": [["Sr", "2g", 0, 0.5, 0.2361], ["Au", "1a", 0, 0, 0], ["Au", "1b", 0.5, 0.5, 0], ["Au", "2g", 0, 0.5, 0.658], ["Zn", "1c", 0.5, 0.5, 0.5], ["Zn", "2g", 0, 0.5, 0.8886], ["Bi", "1d", 0, 0, 0.5]], "relaxed_in": "r²SCAN", "starting_structure": "a calculated one from the Alexandria database"}, "values": {"filled_shells": {"Au 5d": {"electrons_per_atom": 9.8, "centre_eV": -4.77, "lower_mark_eV": -6.1, "upper_mark_eV": -3.8}, "Zn 3d": {"electrons_per_atom": 10.0, "centre_eV": -7.51, "lower_mark_eV": -7.7, "upper_mark_eV": -6.8}, "Bi 6s": {"electrons_per_atom": 1.9, "centre_eV": -11.24, "lower_mark_eV": -12.1, "upper_mark_eV": -4.5}, "Bi 6p": {"electrons_per_atom": 4.1, "centre_eV": -3.13, "lower_mark_eV": -6.3, "upper_mark_eV": -0.6}}, "states_at_the_fermi_level_per_eV_per_atom": 0.4, "mean_states_per_eV_per_atom_in_ranges_from_the_fermi_level": {"−1.5 to 0 eV": 0.36, "−0.3 to 0 eV": 0.37, "0 to 0.3 eV": 0.33, "0 to 1.5 eV": 0.4}, "shares_at_the_fermi_level_percent": {"Sr 4d": 25, "Bi 6p": 12, "Au 5d": 7, "Bi 6s": 1, "the rest": 55}, "states_at_the_fermi_level_per_eV_per_atom_of_its_element": {"Sr 4d": 0.51, "Au 5d": 0.066, "Zn 3d": 0.005, "Bi 6s": 0.046, "Bi 6p": 0.47}}, "ground_state": {"method": "r²SCAN", "program": "our DFT code", "energy_above_hull_meV_per_atom": 78, "magnetic_order": "none"}, "notes_on_the_results": {"notes": ["Within 1.5 eV of the Fermi level the density of states, per eV and atom and averaged over about 0.1 eV, is highest (0.50) at +0.95 eV. Within 1.5 eV of the Fermi level it is lowest (0.27) at −0.45 eV.", "The rest of the states lies in shells that aren't named, such as most elements' outer s, or in no orbital, as between the atoms. At the Fermi level it is so large that the named shells are a poor description. Most metals' empty p shells aren't projected on, so their neighbours' counts and shares take in part of that weight."]}, "run_times": {"this_property": ["Our DFT code, r²SCAN single point with density of states, 2 runs (10 atoms, 256 k-points, 1,176-point k-mesh for the density of states): 36 to 41 s each on 16 vCPUs (AMD EPYC).", "Of these, the runs added for the analysis of the shells (methods run: r²SCAN) used 11 vCPU-minutes.", "Of these, the runs added for the analysis of the Fermi level (methods run: r²SCAN) used 9.6 vCPU-minutes.", "A calculation may also rest on runs that weren't added for it."]}}